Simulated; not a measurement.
{"formula": "Sr2Ca2Mg3", "space_group": "Cmmm", "property": "relaxed structure and formation energy", "method": {"name": "r²SCAN", "program": "dft", "known_error": "On alloys and other crystals with few anions or none in our tests, it missed measured formation enthalpies by 0.05 eV per atom and volumes by 1.5% on average. Its competing phases and elements may have used any of our builds. Put on one zero, their energies agreed within 0.13 meV per atom in nine of ten, but about one magnetic run in fifty ended in another state."}, "notes": ["A learned potential took the relaxation's first steps, and DFT finished it. No distortion of lower symmetry was looked for, except any that an order of spins or orbitals brings, so the crystal may be unstable against one.", "The hull is built from a list of measured and predicted phases of these elements, in the same method. Most of those were relaxed by a learned potential and then loosely by DFT, which in a few left the potential's cell as it was.", "The states at the Fermi level are averaged over about 0.1 eV.", "A label such as Mg1 counts that element's sites, in the structure's order.", "The formation energy is relative to fcc Sr (ferromagnetic in r²SCAN, unlike the real metal; the moments lower that metal by about 8 meV per Sr atom), fcc Ca and hcp Mg.", "Our list of phases has no other structure of this formula, so none was compared."], "values": {"formation_energy_eV_per_atom": 0.004, "energy_above_hull_meV_per_atom": 91, "cohesive_energy_eV_per_atom": 1.84, "band_gap_eV": 0.0, "states_at_fermi_level_per_eV_per_atom": 0.79, "unenhanced_sommerfeld_coefficient_mJ_per_K2_per_mol_of_atoms": 1.86, "density_g_per_cm3": 2.11, "volume_Å3_per_atom": 36.85, "magnetic_order": "none", "dimensions_of_bonding": 3, "is_polar": false, "nearest_neighbours_Å": {"Ca–Mg": 3.44, "Sr–Mg": 3.6}, "neighbours": {"Sr": "8 Mg (4 at 3.60 and 4 at 3.61 Å), 4 Sr (2 at 3.91 and 2 at 4.13 Å) and 1 Ca at 4.15 Å", "Ca": "4 Mg at 3.44 Å, 6 Ca (2 at 3.86, 2 at 3.91 and 2 at 4.13 Å) and 1 Sr at 4.15 Å", "Mg1": "8 Sr at 3.60 Å", "Mg2": "4 Ca at 3.44 Å and 4 Sr at 3.61 Å"}, "shortest_distances_of_other_pairs_Å": {"Mg–Mg": 3.91}, "lowest_mixture_of_other_formulas": [{"formula": "CaMg2", "space_group": "P6_3/mmc", "share_of_atoms": 0.643, "formation_energy_eV_per_atom": -0.131, "structure_is_from": "the Materials Project"}, {"formula": "Sr2Ca", "space_group": "P-3m1", "share_of_atoms": 0.214, "formation_energy_eV_per_atom": -0.01, "structure_is_from": "our own calculations"}, {"formula": "Sr", "share_of_atoms": 0.143}], "energy_above_that_mixture_meV_per_atom": 91}, "structure": {"cell": {"a": 4.126, "b": 31.962, "c": 3.913}, "sites": [["Sr", "4i", 0, 0.0691, 0], ["Ca", "4i", 0, 0.199, 0], ["Mg", "2c", 0.5, 0, 0.5], ["Mg", "4j", 0, 0.3614, 0.5]], "relaxed_in": "r²SCAN", "before_relaxation": {"source": "a calculated one from the Alexandria database", "space_group": "Cmmm", "cell": {"a": 4.108, "b": 31.805, "c": 3.916}, "sites": [["Sr", "4i", 0, 0.069, 0], ["Ca", "4i", 0, 0.1992, 0], ["Mg", "2c", 0.5, 0, 0.5], ["Mg", "4j", 0, 0.3615, 0.5]]}}, "notes_on_the_results": {"notes": ["No lower state came from starting with parallel or opposed spins."]}, "run_times": {"relaxation_and_ground_state": ["The learned potential PET-MAD, first guess at the structure, which DFT may not use (7 atoms): 12 s on 4 vCPUs (AMD EPYC).", "r²SCAN single point, 8 runs (7 atoms): from 6 s (160 k-points, light settings) to 33 s (42 k-points, spin-polarised) on 4 vCPUs, summing to 2.6 min.", "r²SCAN single point, 4 runs (14 atoms, spin-polarised, light settings): from 12 s (80 k-points) to 19 s (90 k-points) on 16 vCPUs (AMD EPYC), summing to 61 s.", "r²SCAN relaxation, 2 runs (7 atoms): 12 s (160 k-points, 6 steps) and 17 s (336 k-points, 7 steps) on 16 vCPUs (AMD EPYC).", "r²SCAN single point with band energies (7 atoms, 180 k-points, bands at 204 k-points): 18 s on 16 vCPUs (AMD EPYC).", "Together these used 40 vCPU-minutes."]}}